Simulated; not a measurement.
{"formula": "LiTl2CoF6", "space_group": "Immm", "property": "Bader charges", "method": {"name": "r²SCAN+U (U = 2.3 eV on Co), with Bader's analysis of the density", "program": "our DFT code", "known_error": "In our tests on over 100 crystals, our DFT code's and VASP's mean charges of an element differed by 0.01 e in the median, and by about 0.3 e at most, in perchlorates, where our DFT code's match a calculation with all the electrons."}, "notes": ["A Bader charge is not an oxidation state: in a salt it's usually smaller, and in an alloy it also counts how the atoms share the space.", "Our own script averages the atoms' charges, and gives any maximum of the density on a bond between two like atoms of a non-metal or metalloid to those atoms.", "The values leave out spin–orbit coupling.", "The remaining notes are on the crystal's structure and ground state.", "In our tests on five chlorides and bromides, the gap in r²SCAN with a U was up to 1.5 eV too narrow. We have tested no fluoride, whose gap may be several eV too narrow.", "r²SCAN+U can choose the wrong magnetic order, or give one to a crystal that really has none.", "With a U, an order of the d orbitals can distort a crystal far more than it really does."], "caution": "The crystal's structure or ground state is in some doubt; see the notes after the results.", "structure": {"cell": {"a": 5.798, "b": 5.829, "c": 8.171}, "sites": [["Li", "2a", 0, 0, 0], ["Tl", "4j", 0.5, 0, 0.2508], ["Co", "2c", 0.5, 0.5, 0], ["F", "4i", 0, 0, 0.2586], ["F", "8n", 0.2692, 0.2629, 0]], "relaxed_in": "r²SCAN+U (U = 2.3 eV on Co)", "starting_structure": "a calculated one from the Open Quantum Materials Database"}, "values": {"mean_charges_e": {"Li": 0.94, "Tl": 0.9, "Co": 1.96, "F": -0.78}, "mean_basin_volumes_Å3": {"Li": 3.5, "Tl": 24.0, "Co": 7.2, "F": 13.2}}, "ground_state": {"method": "r²SCAN+U", "program": "our DFT code", "energy_above_hull_meV_per_atom": 47, "magnetic_order": "antiferromagnetic"}, "notes_on_the_results": {"notes": ["The remaining notes are on the crystal's structure and ground state.", "The crystal's structure is within 0.1 Å of space group Fm-3m.", "The crystal's relaxation began in space group Fm-3m with 10 atoms in the primitive cell, and didn't keep that symmetry.", "Another structure of this formula, one from OQMD in space group R-3m, lies 7 meV per atom below the crystal."]}, "run_times": {"this_property": ["Our DFT code, r²SCAN+U single point with Bader charges (20 atoms, 150 k-points, spin-polarised): 28 s on 16 vCPUs (Intel Xeon)."]}}